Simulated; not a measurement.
{"formula": "ScFe4B", "space_group": "P6/mmm", "property": "orbital make-up of the electronic states", "method": {"name": "r²SCAN, with Löwdin's projections of the states", "program": "our DFT code", "known_error": "In our tests on 61 crystals, our DFT code and VASP agreed within 0.05 eV on a centre and 1 point on a share nine times in ten, but another choice of orbitals often changes a share by 10 to 60% of itself, and typically moves a centre by 0.1 eV, or by 0.3 for an early metal's d and 0.7 for a metal's p."}, "notes": ["Our DFT code projects the states on free atoms' orbitals, made orthogonal by Löwdin's method, and our own script averages over energy, so counts and shares are approximate.", "A shell's centre is the mean energy of the middle 80% of its filled states, over all its element's atoms, and its marks are the means around their 10% and 90% points. Its count includes its share of the bonds, so a formally empty shell has one too.", "Energies are from the Fermi level, and states are counted down to −12 eV, or −17 for Sc 3d and B 2p. A shell may have gaps between its marks, so its centre is a mean and needn't be a level. Weight in a distant band can pull a mark far out, and the centre too.", "Densities of states are of both spins, and are converged to about 5%, except beside narrow peaks and in dips. Those at the Fermi level are averaged over about 0.1 eV, so beside a steep edge they take in its tail.", "The rest of the states lies in shells that aren't named, such as most elements' outer s, or in no orbital, as between the atoms. Most metals' empty p shells aren't projected on, so their neighbours' counts and shares take in part of that weight.", "The d shell of Sc is wide enough to take in part of the neighbours' states, so its weight in the filled states and at the Fermi level can be too high.", "The remaining notes are on the crystal's structure and ground state.", "r²SCAN puts the magnetic metals Cr, Fe and Co too low in energy beside many of their compounds, so one that has been made can seem unstable, most of all where that element is among its competing phases.", "r²SCAN can give a metal moments that are too large, or that the real one lacks, and can choose the wrong order."], "structure": {"cell": {"a": 4.95, "c": 6.983}, "sites": [["Sc", "1a", 0, 0, 0], ["Sc", "1b", 0, 0, 0.5], ["Fe", "2c", "1/3", "2/3", 0], ["Fe", "6i", 0.5, 0, 0.2854], ["B", "2d", "1/3", "2/3", 0.5]], "relaxed_in": "r²SCAN", "starting_structure": "a calculated one from the Alexandria database"}, "values": {"filled_shells": {"Sc 3d": {"electrons_per_atom": 1.9, "centre_eV": -2.11, "lower_mark_eV": -5.0, "upper_mark_eV": -0.4}, "Fe 3d": {"electrons_per_atom": 6.8, "centre_eV": -2.59, "lower_mark_eV": -4.6, "upper_mark_eV": -0.9}, "B 2p": {"electrons_per_atom": 2.8, "centre_eV": -4.08, "lower_mark_eV": -6.4, "upper_mark_eV": -1.3}}, "states_at_the_fermi_level_per_eV_per_atom": 0.38, "mean_states_per_eV_per_atom_in_ranges_from_the_fermi_level": {"−1.5 to 0 eV": 0.92, "−0.3 to 0 eV": 0.34, "0 to 0.3 eV": 0.51, "0 to 1.5 eV": 0.76}, "shares_at_the_fermi_level_percent": {"Fe 3d": 63, "Sc 3d": 13, "B 2p": 8, "the rest": 16}, "states_at_the_fermi_level_per_eV_per_atom_of_its_element": {"Sc 3d": 0.29, "Fe 3d": 0.36, "B 2p": 0.19}}, "ground_state": {"method": "r²SCAN", "program": "our DFT code", "energy_above_hull_meV_per_atom": 87, "magnetic_order": "ferromagnetic"}, "notes_on_the_results": {"notes": ["Within 1.5 eV of the Fermi level the density of states, per eV and atom and averaged over about 0.1 eV, is highest (1.76) at −1.40 eV. Within 1.5 eV of the Fermi level it is lowest (0.33) at −0.10 eV."]}, "run_times": {"this_property": ["Our DFT code, r²SCAN single point with density of states (12 atoms, 320 k-points, 2,250-point k-mesh for the density of states, spin-polarised): 24 s on 16 vCPUs (AMD EPYC)."]}}